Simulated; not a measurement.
{"formula": "Sr2Zn3Ga2", "space_group": "C2/m", "property": "Bader charges", "method": {"name": "r²SCAN, with Bader's analysis of the density", "program": "our DFT code", "known_error": "In our tests on over 100 crystals, our DFT code's and VASP's mean charges of an element differed by 0.01 e in the median, and by about 0.3 e at most, in perchlorates, where our DFT code's match a calculation with all the electrons."}, "notes": ["Sites are numbered by element in the order of the structure's list, and are given only where an element's atoms differ by 0.05 e or more.", "A Bader charge is not an oxidation state: in a salt it's usually smaller, and in an alloy it also counts how the atoms share the space.", "Our own script averages the atoms' charges, and gives any maximum of the density on a bond between two like atoms of a non-metal or metalloid to those atoms.", "Electrons between the atoms, as in an electride, count as an atom's unless the density has a maximum there."], "structure": {"cell": {"a": 11.797, "b": 4.264, "c": 6.94, "beta": 104.52}, "sites": [["Sr", "4i", 0.3227, 0, 0.2703], ["Zn", "2a", 0, 0, 0], ["Zn", "4i", 0.0505, 0, 0.3671], ["Ga", "4i", 0.4007, 0, 0.8179]], "relaxed_in": "r²SCAN", "starting_structure": "a calculated one from the Alexandria database"}, "values": {"mean_charges_e": {"Sr": 1.36, "Zn": -0.43, "Ga": -0.72}, "charges_of_unlike_sites_e": {"Zn1": -0.28, "Zn2": -0.5}, "mean_basin_volumes_Å3": {"Sr": 21.5, "Zn": 22.7, "Ga": 28.9}}, "ground_state": {"method": "r²SCAN", "program": "our DFT code", "energy_above_hull_meV_per_atom": 75, "magnetic_order": "none"}, "run_times": {"this_property": ["Our DFT code, r²SCAN single point with Bader charges (7 atoms, 576 k-points): 13 s on 16 vCPUs (AMD EPYC)."]}}